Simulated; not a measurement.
{"formula": "MnFe2Pt5", "space_group": "Cmmm", "property": "relaxed structure and formation energy", "method": {"name": "r²SCAN", "program": "our DFT code", "known_error": "On magnetic metals in our tests, it missed measured formation enthalpies by 0.08 eV per atom and volumes by 2% on average. Its competing phases and elements may have used any of our builds. Put on one zero, their energies agreed within 0.13 meV per atom in nine of ten, but about one magnetic run in fifty ended in another state."}, "notes": ["A learned potential took the relaxation's first steps, and DFT finished it. No distortion of lower symmetry was looked for, except any that an order of spins or orbitals brings, so the crystal may be unstable against one.", "The values with spin–orbit coupling rest on a further run, with no atom moved and the spins started along c. All the others leave it out. In our tests on six compounds, our DFT code and VASP differed by 0.01 eV per atom on average in the coupling's effect on the formation energy.", "The hull is built from a list of measured and predicted phases of these elements, in the same method. Most of those were relaxed by a learned potential and then loosely by DFT, which in a few left the potential's cell as it was.", "In our tests the cohesive energies of 22 transition metals missed by 0.4 eV per atom on average, and a compound carries its elements' errors in proportion.", "The states at the Fermi level are averaged over about 0.1 eV.", "A label such as Pt1 counts that element's sites, in the structure's order.", "The formation energy is relative to antiferromagnetic δ-Mn (lower in r²SCAN than its usual form), ferromagnetic bcc Fe and fcc Pt.", "Our list of phases has no other structure of this formula, so none was compared.", "r²SCAN puts the magnetic metals Cr, Fe and Co too low in energy beside many of their compounds, so one that has been made can seem unstable, most of all where that element is among its competing phases. In our tests, the formation energies of CoSb, Co₂P, Zr₂Co, HfCo₂, FeGe, FeSi and Cr₃Si lay about 0.1 to 0.2 eV per atom above measured ones, but those of Pt's alloys with Cr or Fe (CrPt₃, FePt, FePt₃ and Fe₃Pt) lay about as far below.", "r²SCAN can give a metal moments that are too large, or that the real one lacks, and can choose the wrong order."], "structure": {"cell": {"a": 7.558, "b": 7.825, "c": 3.922}, "sites": [["Mn", "2a", 0, 0, 0], ["Fe", "4j", 0, 0.2604, 0.5], ["Pt", "2b", 0.5, 0, 0], ["Pt", "4e", 0.25, 0.25, 0], ["Pt", "4h", 0.2361, 0, 0.5]], "relaxed_in": "r²SCAN", "before_relaxation": {"source": "a calculated one from the Open Quantum Materials Database", "space_group": "Cmmm", "cell": {"a": 7.64, "b": 7.867, "c": 3.918}, "sites": [["Mn", "2a", 0, 0, 0], ["Fe", "4j", 0, 0.2611, 0.5], ["Pt", "2b", 0.5, 0, 0], ["Pt", "4e", 0.25, 0.25, 0], ["Pt", "4h", 0.234, 0, 0.5]]}}, "values": {"formation_energy_eV_per_atom": -0.416, "energy_above_hull_meV_per_atom": 14, "cohesive_energy_eV_per_atom": 5.54, "band_gap_eV": 0.0, "states_at_fermi_level_per_eV_per_atom": 0.52, "unenhanced_sommerfeld_coefficient_mJ_per_K2_per_mol_of_atoms": 1.22, "density_g_per_cm3": 16.35, "volume_Å3_per_atom": 14.5, "magnetic_order": "antiferromagnetic", "kind_of_order_is_decided_in_this_method": true, "net_moment_μB_per_formula_unit": 0.0, "formation_energy_with_spin_orbit_eV_per_atom": -0.396, "band_gap_with_spin_orbit_eV": 0.0, "states_at_fermi_level_with_spin_orbit_per_eV_per_atom": 0.53, "dimensions_of_bonding": 3, "is_polar": false, "nearest_neighbours_Å": {"Mn–Pt": 2.65, "Fe–Pt": 2.71}, "neighbours": {"Mn": "8 Pt (4 at 2.65 and 4 at 2.72 Å) and 4 Fe at 2.83 Å [cuboctahedron]", "Fe": "10 Pt (4 at 2.71, 4 at 2.72 and 2 at 2.74 Å) and 2 Mn at 2.83 Å [cuboctahedron]", "Pt1": "4 Fe at 2.71 Å and 8 Pt (4 at 2.72 and 4 at 2.80 Å) [cuboctahedron]", "Pt2": "2 Mn at 2.72 Å, 6 Pt (2 at 2.72 and 4 at 2.77 Å) and 4 Fe at 2.72 Å [cuboctahedron]", "Pt3": "2 Mn at 2.65 Å, 4 Fe (2 at 2.71 and 2 at 2.74 Å) and 6 Pt (4 at 2.77 and 2 at 2.80 Å) [cuboctahedron]"}, "shortest_distances_of_other_pairs_Å": {"Fe–Fe": 3.75, "Mn–Mn": 3.92}, "lowest_mixture_of_other_formulas": [{"formula": "FePt", "space_group": "P4/mmm", "share_of_atoms": 0.429, "formation_energy_eV_per_atom": -0.341, "structure_is_from": "the Materials Project"}, {"formula": "Mn2FePt9", "space_group": "P4/mmm", "share_of_atoms": 0.429, "formation_energy_eV_per_atom": -0.449, "structure_is_from": "Alexandria"}, {"formula": "Mn3Pt5", "space_group": "Cmmm", "share_of_atoms": 0.143, "formation_energy_eV_per_atom": -0.642, "structure_is_by_analogy": true}], "energy_above_that_mixture_meV_per_atom": 14}, "run_times": {"relaxation_and_ground_state": ["The learned potential PET-OMat, first guess at the structure, which DFT may not use (8 atoms): 7 s on 4 vCPUs (AMD EPYC).", "Our DFT code, r²SCAN single point, 7 runs (8 atoms, spin-polarised): from 10 s (72 k-points) to 26 s (360 k-points, light settings) on 4 vCPUs (AMD EPYC), summing to 2.2 min.", "Our DFT code, r²SCAN single point, 12 runs (spin-polarised): from 14 s (16 atoms, 180 k-points, light settings) to 35 s (16 atoms, 400 k-points) on 16 vCPUs (AMD EPYC), summing to 3.9 min.", "Our DFT code, r²SCAN relaxation, 3 runs (spin-polarised): from 14 s (8 atoms, 320 k-points, 6 steps) to 34 s (16 atoms, 150 k-points, 5 steps) on 16 vCPUs (AMD EPYC), summing to 80 s.", "Our DFT code, r²SCAN single point with band energies (16 atoms, 400 k-points, bands at 166 k-points, spin-polarised): 1.7 min on 16 vCPUs (AMD EPYC).", "Our DFT code, r²SCAN single point with density of states (16 atoms, 108 k-points, 864-point k-mesh for the density of states, spin-polarised): 33 s on 16 vCPUs (AMD EPYC).", "Our DFT code, r²SCAN+SOC single point with density of states (16 atoms, 108 k-points, 864-point k-mesh for the density of states): 2.1 min on 16 vCPUs (AMD EPYC).", "Together these used 2.7 vCPU-hours."]}}